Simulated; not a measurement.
{"formula": "TlPu2F8", "space_group": "C2/m", "property": "magnetic ordering temperature, exchange couplings and magnons", "method": {"name": "r²SCAN linear response, with a classical Monte Carlo", "program": "The DFT code and UppASD 6.0.2", "known_error": "Our tests had too few crystals with such spins to give its error, but a weak ferromagnet's temperature can be over ten times too high."}, "notes": ["These values belong to the calculated collinear order, which may well not be the real one, and another order would have others.", "The spins are turned slightly, with all the electrons free to relax, and the energy is mapped on E = −Σ J e·e over pairs of unit vectors, so a positive J favours parallel spins.", "The response is on a k-mesh of 616 points, with 122 empty bands and a smearing of 0.1 eV.", "The response leaves out the U with which the crystal was relaxed.", "The Curie–Weiss temperature is much rougher than an ordering temperature, and can have the wrong sign where couplings compete.", "The remaining notes are on the crystal's structure and ground state.", "r²SCAN+U can choose the wrong magnetic order, or give one to a crystal that really has none."], "caution": "Some of these results are doubtful; see the notes after them.", "structure": {"cell": {"a": 7.136, "b": 11.044, "c": 4.442, "beta": 98.34}, "sites": [["Tl", "2a", 0, 0, 0], ["Pu", "4h", 0, 0.3244, 0.5], ["F", "4g", 0, 0.2658, 0], ["F", "4i", 0.3959, 0, 0.2424], ["F", "8j", 0.1908, 0.1486, 0.5751]], "relaxed_in": "r²SCAN+U (U = 1 eV on Pu)", "starting_structure": "a calculated one from the Alexandria database"}, "values": {"curie_temperature_K": null}, "ground_state": {"method": "r²SCAN+U", "program": "dft", "energy_above_hull_meV_per_atom": 7, "magnetic_order": "ferromagnetic", "kind_of_order_is_decided_in_this_method": false}, "notes_on_the_results": {"notes": ["Because of the f moments of Pu, none of the figures below is given as a value.", "An oxide or a halide without a gap is often a false metal, whose couplings can be far from the real crystal's.", "In this calculation it is a metal. Its spins are Pu 4.50 μB, with what they induce around them. Spin–orbit coupling is left out, and the functional describes the f moments of Pu badly, so what follows may be far from the truth.", "The chief couplings in meV, each with the first atom's number of such neighbours: Pu–Pu +3.24 (1 at 3.88 Å), +2.83 (1 at 3.93 Å), +1.97 (1 at 3.93 Å), +1.63 (2 at 4.44 Å), +0.05 (2 at 5.53 Å).", "All of one atom's couplings add up to: Pu +11.7 meV. The model fades them out between 7 and 14 Å, and each sum is of the faded ones, though the chief couplings are given whole. Pairs that the crystal's symmetry relates have different couplings in this order, which no Heisenberg model on a rigid lattice would give. One cause may be that the order strains the cell, so that the pairs' lengths differ from those listed by up to 0.03 Å. The couplings are therefore averaged for all but the magnons, and then add up to: Pu +11.7 meV.", "In the model this order is stable against every small turn, so no spiral, canting or other order lies lower.", "In a classical Monte Carlo (UppASD) it orders at 31 K, against 45 K in mean field. The Curie–Weiss temperature is +45 K.", "Magnons, by UppASD's linear spin-wave theory without anisotropy: their band is 10 meV wide, and the stiffness D of ħω = Dq² is 15 meV Å², the geometric mean of three principal values that run from 12 to 18. That is an exchange stiffness A of 0.31 pJ/m. The higher magnons would be broadened by the electrons' spin flips.", "The remaining notes are on the crystal's structure and ground state.", "The ground state's moments on plutonium are the spins alone, without the orbital moments that spin–orbit coupling brings. The real moments on plutonium, and their order, may be quite different, or they may vanish.", "The magnetic order is undecided, since the lowest states are too close to rank with confidence.", "An order of the f orbitals strains the crystal by up to 0.6% and shifts atoms by up to 0.03 Å, which is averaged out in the structure that is given.", "The ground state's Fermi level lies about 0.1 eV above a gap of about 1.4 eV, with 1 electron between them for every 11 atoms, and about 0.1 eV below a gap of about 0.6 eV, with 1 hole between them for every 11 atoms.", "The crystal comes out as a metal with its U, which suits insulators: a U favours moments, and an order of charges or orbitals that would open a gap can be missed."]}, "run_times": {"this_property": ["r²SCAN single point (11 atoms, 96 k-points, spin-polarised, light settings): 18 s on 16 vCPUs (AMD EPYC).", "r²SCAN single point with exchange couplings (11 atoms, 616 k-points, spin-polarised): 63 min on 16 vCPUs (Intel Xeon).", "UppASD, classical Heisenberg Monte Carlo temperature scan with the model's ground state and spin waves (2 spins and 128 couplings per cell, supercells of some thousands of spins): 25 s on 16 vCPUs (AMD EPYC).", "Together these used 17 vCPU-hours."]}}